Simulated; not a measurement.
{"material": "amorphous Ta₀.₉Al₀.₁O₂.₀₆N₀.₂₃ on GaN", "family": "amorphous insulators on GaN and silicon carbide", "design": {"channel": "GaN", "host": "Ta", "guest": "Al", "share": 0.1, "nitrogen": 0.1}, "what": "one periodic stack of amorphous Ta₀.₉Al₀.₁O₂.₀₆N₀.₂₃ and GaN(0001), with two interfaces", "formula": "Al3Ga120Ta29H18N128O74", "method": "Quenched from the melt with the learned potential PET-MAD, and partly relaxed in r²SCAN with the channel's inner planes held. The barriers use this stack's line-up, HSE06 edges for the channel, and dielectric-dependent PBE0 edges for the vibrating glass. The channel is two mirrored halves, whose backs are capped with hydrogen and face each other across a gap.", "check_against_measurements": {"summary": "Barriers for holes were compared with 18 photoemission values from three groups, mostly of simple oxides on GaN. A change of insulator within one group's values was 0.63 eV off, against 1.03 eV for predicting no change, but among the metal oxides alone it was hardly better than predicting no change. Barriers for electrons failed the same check (1.6 eV off, no better than no change), and oxynitrides, the interface's own dipole and the other properties are unchecked.", "properties": {"barrier for holes": {"bar": "missed, with an error in a change of 0.63 eV, where 0.5 was allowed and predicting no change gives 1.03", "least_change_taken_as_resolved": "0.65 eV"}}, "failed": {"barrier for electrons": "an error in a change of 1.63 eV, against a bar of 0.50 and 1.60 for predicting no change"}}, "known_limit": "Against 12 measured cases on GaN and SiC, ten of this method's conduction edges were within about 0.8 eV, as often high as low. MgO's was about 3 eV too low, and that of an oxide of Al and Ti 1.5 eV too high. So a change in the barrier for electrons between insulators was no better than predicting none.", "caveats": ["By our own rule, a cell is partly crystallised if its cations' strongest Bragg peak is over half a perfect crystal's. Glassy ones have 0.15 to 0.4 of it, and some lie between.", "The hybrid's gaps of these glasses can miss those of real films by about 2 eV either way. Silica's is 9.9 eV against a measured 8.9 (Afanas'ev and Stesmans, 2000), and MgO's barriers on GaN are 2.3 eV for holes and 0.1 for electrons, against a measured 1.2 and 2.8 (Supardan and colleagues, 2019)."], "against_photoemission": "This very pair wasn't compared. In the check's Ta₂O₅ on GaN, the insulator's conduction edge over the channel's valence edge is 0.78 eV above one group's measured value, and the barrier for holes is 0.44 eV above one group's measured value. Nitrogen moves the valence edge, and this design may miss by another amount.", "quench_ps": 13.8, "partly_crystallised": false, "strongest_bragg_peak_of_the_cations": 0.306, "barriers_ev": {"electrons": 1.225, "holes": 0.584}, "r2scan_gap_at_one_k_point_ev": 2.095, "largest_force_left_ev_angstrom": 1.005, "structure_from_learned_potential": {"lattice_angstrom": [[9.567, 5.524, 0.0], [-9.567, 5.524, 0.0], [0.0, 0.0, 47.605]], "sites_fractional": [["Ga", 0.9981, 0.5024, 0.5932], ["Ga", 0.1627, 0.8328, 0.5875], ["Ga", 0.9991, 0.0033, 0.586], ["Ga", 0.1639, 0.3351, 0.5911], ["Ga", 0.3314, 0.6683, 0.5896], ["Ga", 0.3294, 0.1721, 0.5887], ["Ga", 0.4984, 0.4978, 0.5877], ["Ga", 0.668, 0.8291, 0.5895], ["Ga", 0.5014, 0.9977, 0.5877], ["Ga", 0.6584, 0.3242, 0.5924], ["Ga", 0.837, 0.6683, 0.5864], ["Ga", 0.8315, 0.1643, 0.5873], ["N", 0.163, 0.6647, 0.5756], ["N", 0.3338, 0.0035, 0.577], ["N", 0.1644, 0.1717, 0.5745], ["N", 0.3328, 0.5016, 0.5764], ["N", 0.5005, 0.8297, 0.5754], ["N", 0.5008, 0.3329, 0.5757], ["N", 0.6666, 0.6637, 0.5752], ["N", 0.8293, 0.9961, 0.5743], ["N", 0.6642, 0.1657, 0.5754], ["N", 0.8283, 0.4934, 0.5778], ["N", 0.0005, 0.8368, 0.5741], ["N", 0.9974, 0.3359, 0.5771], ["Ga", 0.1657, 0.6653, 0.535], ["Ga", 0.3336, 0.0009, 0.5351], ["Ga", 0.1669, 0.1684, 0.5343], ["Ga", 0.3328, 0.5001, 0.5351], ["Ga", 0.5, 0.8322, 0.5347], ["Ga", 0.5011, 0.3333, 0.5349], ["Ga", 0.6664, 0.6666, 0.5344], ["Ga", 0.8322, 0.9992, 0.534], ["Ga", 0.6663, 0.1672, 0.5347], ["Ga", 0.8328, 0.4974, 0.5358], ["Ga", 0.0004, 0.834, 0.5336], ["Ga", 0.0005, 0.3346, 0.5357], ["N", 0.0, 0.5, 0.5214], ["N", 0.1667, 0.8333, 0.5214], ["N", 0.0, 0.0, 0.5214], ["N", 0.1667, 0.3333, 0.5214], ["N", 0.3333, 0.6667, 0.5214], ["N", 0.3333, 0.1667, 0.5214], ["N", 0.5, 0.5, 0.5214], ["N", 0.6667, 0.8333, 0.5214], ["N", 0.5, 0.0, 0.5214], ["N", 0.6667, 0.3333, 0.5214], ["N", 0.8333, 0.6667, 0.5214], ["N", 0.8333, 0.1667, 0.5214], ["Ga", 0.0, 0.5, 0.4803], ["Ga", 0.1667, 0.8333, 0.4803], ["Ga", 0.0, 0.0, 0.4803], ["Ga", 0.1667, 0.3333, 0.4803], ["Ga", 0.3333, 0.6667, 0.4803], ["Ga", 0.3333, 0.1667, 0.4803], ["Ga", 0.5, 0.5, 0.4803], ["Ga", 0.6667, 0.8333, 0.4803], ["Ga", 0.5, 0.0, 0.4803], ["Ga", 0.6667, 0.3333, 0.4803], ["Ga", 0.8333, 0.6667, 0.4803], ["Ga", 0.8333, 0.1667, 0.4803], ["N", 0.1667, 0.6667, 0.4668], ["N", 0.3333, 1.0, 0.4668], ["N", 0.1667, 0.1667, 0.4668], ["N", 0.3333, 0.5, 0.4668], ["N", 0.5, 0.8333, 0.4668], ["N", 0.5, 0.3333, 0.4668], ["N", 0.6667, 0.6667, 0.4668], ["N", 0.8333, 1.0, 0.4668], ["N", 0.6667, 0.1667, 0.4668], ["N", 0.8333, 0.5, 0.4668], ["N", 0.0, 0.8333, 0.4668], ["N", 1.0, 0.3333, 0.4668], ["Ga", 0.1667, 0.6667, 0.4257], ["Ga", 0.3333, 1.0, 0.4257], ["Ga", 0.1667, 0.1667, 0.4257], ["Ga", 0.3333, 0.5, 0.4257], ["Ga", 0.5, 0.8333, 0.4257], ["Ga", 0.5, 0.3333, 0.4257], ["Ga", 0.6667, 0.6667, 0.4257], ["Ga", 0.8333, 1.0, 0.4257], ["Ga", 0.6667, 0.1667, 0.4257], ["Ga", 0.8333, 0.5, 0.4257], ["Ga", 0.0, 0.8333, 0.4257], ["Ga", 1.0, 0.3333, 0.4257], ["N", 0.0, 0.5, 0.4123], ["N", 0.1667, 0.8333, 0.4123], ["N", 0.0, 0.0, 0.4123], ["N", 0.1667, 0.3333, 0.4123], ["N", 0.3333, 0.6667, 0.4123], ["N", 0.3333, 0.1667, 0.4123], ["N", 0.5, 0.5, 0.4123], ["N", 0.6667, 0.8333, 0.4123], ["N", 0.5, 0.0, 0.4123], ["N", 0.6667, 0.3333, 0.4123], ["N", 0.8333, 0.6667, 0.4123], ["N", 0.8333, 0.1667, 0.4123], ["Ga", 0.0, 0.5, 0.3712], ["Ga", 0.1667, 0.8333, 0.3712], ["Ga", 0.0, 0.0, 0.3712], ["Ga", 0.1667, 0.3333, 0.3712], ["Ga", 0.3333, 0.6667, 0.3712], ["Ga", 0.3333, 0.1667, 0.3712], ["Ga", 0.5, 0.5, 0.3712], ["Ga", 0.6667, 0.8333, 0.3712], ["Ga", 0.5, 0.0, 0.3712], ["Ga", 0.6667, 0.3333, 0.3712], ["Ga", 0.8333, 0.6667, 0.3712], ["Ga", 0.8333, 0.1667, 0.3712], ["N", 0.1667, 0.6667, 0.3577], ["N", 0.3333, 1.0, 0.3577], ["N", 0.1667, 0.1667, 0.3577], ["N", 0.3333, 0.5, 0.3577], ["N", 0.5, 0.8333, 0.3577], ["N", 0.5, 0.3333, 0.3577], ["N", 0.6667, 0.6667, 0.3577], ["N", 0.8333, 1.0, 0.3577], ["N", 0.6667, 0.1667, 0.3577], ["N", 0.8333, 0.5, 0.3577], ["N", 0.0, 0.8333, 0.3577], ["N", 1.0, 0.3333, 0.3577], ["H", 0.3333, 1.0, 0.3363], ["H", 0.1667, 0.1667, 0.3363], ["H", 0.3333, 0.5, 0.3363], ["H", 0.5, 0.8333, 0.3363], ["H", 0.6667, 0.6667, 0.3363], ["H", 0.6667, 0.1667, 0.3363], ["H", 0.8333, 0.5, 0.3363], ["H", 0.0, 0.8333, 0.3363], ["H", 1.0, 0.3333, 0.3363], ["Ga", 0.9954, 0.5005, 0.9984], ["Ga", 0.1624, 0.8313, 0.9988], ["Ga", 0.9979, 0.0048, 0.0028], ["Ga", 0.1674, 0.3405, 0.9984], ["Ga", 0.3318, 0.6686, 0.0044], ["Ga", 0.3384, 0.1716, 0.9982], ["Ga", 0.498, 0.5074, 0.999], ["Ga", 0.6658, 0.8389, 0.999], ["Ga", 0.4951, 0.9955, 0.0004], ["Ga", 0.6656, 0.3353, 0.0016], ["Ga", 0.8335, 0.6703, 0.0015], ["Ga", 0.8333, 0.1698, 0.0007], ["N", 0.1599, 0.6659, 0.0138], ["N", 0.33, 0.0003, 0.0124], ["N", 0.1707, 0.1734, 0.0117], ["N", 0.3314, 0.5003, 0.0147], ["N", 0.5007, 0.8356, 0.015], ["N", 0.4994, 0.3402, 0.013], ["N", 0.6667, 0.6722, 0.0125], ["N", 0.831, 0.0035, 0.0145], ["N", 0.6619, 0.1651, 0.0132], ["N", 0.832, 0.5026, 0.0142], ["N", 0.0006, 0.8364, 0.014], ["N", 0.9999, 0.3366, 0.0126], ["Ga", 0.1646, 0.6664, 0.0546], ["Ga", 0.3327, 1.0, 0.0539], ["Ga", 0.1685, 0.1688, 0.0538], ["Ga", 0.3331, 0.4991, 0.055], ["Ga", 0.5011, 0.8343, 0.0553], ["Ga", 0.4996, 0.3345, 0.0541], ["Ga", 0.6662, 0.6674, 0.0541], ["Ga", 0.8323, 0.0001, 0.0549], ["Ga", 0.6659, 0.166, 0.0545], ["Ga", 0.8338, 0.5004, 0.0547], ["Ga", 0.0007, 0.8334, 0.0548], ["Ga", 0.0007, 0.3343, 0.054], ["N", 0.0, 0.5, 0.068], ["N", 0.1667, 0.8333, 0.068], ["N", 0.0, 0.0, 0.068], ["N", 0.1667, 0.3333, 0.068], ["N", 0.3333, 0.6667, 0.068], ["N", 0.3333, 0.1667, 0.068], ["N", 0.5, 0.5, 0.068], ["N", 0.6667, 0.8333, 0.068], ["N", 0.5, 0.0, 0.068], ["N", 0.6667, 0.3333, 0.068], ["N", 0.8333, 0.6667, 0.068], ["N", 0.8333, 0.1667, 0.068], ["Ga", 0.0, 0.5, 0.1091], ["Ga", 0.1667, 0.8333, 0.1091], ["Ga", 0.0, 0.0, 0.1091], ["Ga", 0.1667, 0.3333, 0.1091], ["Ga", 0.3333, 0.6667, 0.1091], ["Ga", 0.3333, 0.1667, 0.1091], ["Ga", 0.5, 0.5, 0.1091], ["Ga", 0.6667, 0.8333, 0.1091], ["Ga", 0.5, 0.0, 0.1091], ["Ga", 0.6667, 0.3333, 0.1091], ["Ga", 0.8333, 0.6667, 0.1091], ["Ga", 0.8333, 0.1667, 0.1091], ["N", 0.1667, 0.6667, 0.1226], ["N", 0.3333, 1.0, 0.1226], ["N", 0.1667, 0.1667, 0.1226], ["N", 0.3333, 0.5, 0.1226], ["N", 0.5, 0.8333, 0.1226], ["N", 0.5, 0.3333, 0.1226], ["N", 0.6667, 0.6667, 0.1226], ["N", 0.8333, 1.0, 0.1226], ["N", 0.6667, 0.1667, 0.1226], ["N", 0.8333, 0.5, 0.1226], ["N", 0.0, 0.8333, 0.1226], ["N", 1.0, 0.3333, 0.1226], ["Ga", 0.1667, 0.6667, 0.1637], ["Ga", 0.3333, 1.0, 0.1637], ["Ga", 0.1667, 0.1667, 0.1637], ["Ga", 0.3333, 0.5, 0.1637], ["Ga", 0.5, 0.8333, 0.1637], ["Ga", 0.5, 0.3333, 0.1637], ["Ga", 0.6667, 0.6667, 0.1637], ["Ga", 0.8333, 1.0, 0.1637], ["Ga", 0.6667, 0.1667, 0.1637], ["Ga", 0.8333, 0.5, 0.1637], ["Ga", 0.0, 0.8333, 0.1637], ["Ga", 1.0, 0.3333, 0.1637], ["N", 0.0, 0.5, 0.1771], ["N", 0.1667, 0.8333, 0.1771], ["N", 0.0, 0.0, 0.1771], ["N", 0.1667, 0.3333, 0.1771], ["N", 0.3333, 0.6667, 0.1771], ["N", 0.3333, 0.1667, 0.1771], ["N", 0.5, 0.5, 0.1771], ["N", 0.6667, 0.8333, 0.1771], ["N", 0.5, 0.0, 0.1771], ["N", 0.6667, 0.3333, 0.1771], ["N", 0.8333, 0.6667, 0.1771], ["N", 0.8333, 0.1667, 0.1771], ["Ga", 0.0, 0.5, 0.2182], ["Ga", 0.1667, 0.8333, 0.2182], ["Ga", 0.0, 0.0, 0.2182], ["Ga", 0.1667, 0.3333, 0.2182], ["Ga", 0.3333, 0.6667, 0.2182], ["Ga", 0.3333, 0.1667, 0.2182], ["Ga", 0.5, 0.5, 0.2182], ["Ga", 0.6667, 0.8333, 0.2182], ["Ga", 0.5, 0.0, 0.2182], ["Ga", 0.6667, 0.3333, 0.2182], ["Ga", 0.8333, 0.6667, 0.2182], ["Ga", 0.8333, 0.1667, 0.2182], ["N", 0.1667, 0.6667, 0.2317], ["N", 0.3333, 1.0, 0.2317], ["N", 0.1667, 0.1667, 0.2317], ["N", 0.3333, 0.5, 0.2317], ["N", 0.5, 0.8333, 0.2317], ["N", 0.5, 0.3333, 0.2317], ["N", 0.6667, 0.6667, 0.2317], ["N", 0.8333, 1.0, 0.2317], ["N", 0.6667, 0.1667, 0.2317], ["N", 0.8333, 0.5, 0.2317], ["N", 0.0, 0.8333, 0.2317], ["N", 1.0, 0.3333, 0.2317], ["H", 0.3333, 1.0, 0.2531], ["H", 0.1667, 0.1667, 0.2531], ["H", 0.3333, 0.5, 0.2531], ["H", 0.5, 0.8333, 0.2531], ["H", 0.6667, 0.6667, 0.2531], ["H", 0.6667, 0.1667, 0.2531], ["H", 0.8333, 0.5, 0.2531], ["H", 0.0, 0.8333, 0.2531], ["H", 1.0, 0.3333, 0.2531], ["O", 0.4957, 0.9504, 0.6265], ["O", 0.5636, 0.2905, 0.8222], ["Ta", 0.1365, 0.2225, 0.8425], ["O", 0.5806, 0.4681, 0.865], ["O", 0.3631, 0.2051, 0.7444], ["Ta", 0.3131, 0.8186, 0.9404], ["O", 0.1852, 0.3843, 0.9599], ["Ta", 0.3995, 0.3854, 0.7531], ["O", 0.3687, 0.0222, 0.6601], ["O", 0.6757, 0.3494, 0.9631], ["O", 0.0831, 0.5975, 0.7373], ["O", 0.5149, 0.5034, 0.6278], ["O", 0.1082, 0.3697, 0.8168], ["O", 0.6119, 0.2671, 0.6297], ["Ta", 0.3259, 0.3447, 0.6535], ["O", 0.9038, 0.5718, 0.9054], ["O", 0.0062, 0.0436, 0.6237], ["O", 0.3361, 0.7176, 0.7096], ["O", 0.7894, 0.5617, 0.6664], ["O", 0.5056, 0.1119, 0.7759], ["Ta", 0.7797, 0.8474, 0.7538], ["O", 0.3492, 0.9483, 0.9108], ["Ta", 0.3302, 0.5288, 0.9403], ["O", 0.3723, 0.0379, 0.8544], ["N", 0.1539, 0.8226, 0.9576], ["O", 0.171, 0.2005, 0.6749], ["Ta", 0.8009, 0.079, 0.8701], ["N", 0.6303, 0.8022, 0.727], ["Ta", 0.0436, 0.2668, 0.785], ["Ta", 0.7693, 0.775, 0.8267], ["O", 0.9563, 0.4936, 0.9602], ["Ta", 0.8226, 0.518, 0.9409], ["O", 0.4828, 0.9622, 0.9602], ["O", 0.3913, 0.5206, 0.7294], ["O", 0.8573, 0.6971, 0.6251], ["Ta", 0.4799, 0.6701, 0.7035], ["O", 0.2728, 0.9185, 0.7293], ["O", 0.9923, 0.6796, 0.6954], ["O", 0.8294, 0.1583, 0.788], ["O", 0.3274, 0.3525, 0.8491], ["O", 0.6348, 0.4366, 0.9208], ["Ta", 0.565, 0.4743, 0.826], ["Ta", 0.6432, 0.0392, 0.7789], ["O", 0.0115, 0.8769, 0.6669], ["O", 0.8967, 0.8056, 0.9127], ["O", 0.6165, 0.155, 0.9235], ["Ta", 0.6764, 0.6449, 0.6465], ["O", 0.8088, 0.4354, 0.7166], ["Ta", 0.6849, 0.0307, 0.9407], ["Ta", 0.7461, 0.5697, 0.7096], ["O", 0.7439, 0.5825, 0.8143], ["N", 0.756, 0.0084, 0.9055], ["Ta", 0.9942, 0.685, 0.6537], ["O", 0.4688, 0.326, 0.6715], ["Ta", 0.2417, 0.005, 0.8863], ["O", 0.8552, 0.2087, 0.7101], ["O", 0.5591, 0.0043, 0.8165], ["O", 0.1126, 0.8223, 0.8796], ["O", 0.3116, 0.69, 0.6284], ["Ta", 0.6632, 0.9717, 0.6461], ["Ta", 0.1742, 0.5242, 0.6516], ["Ta", 0.5448, 0.1329, 0.8389], ["O", 0.4671, 0.4375, 0.7889], ["Ta", 0.708, 0.0061, 0.7096], ["N", 0.0137, 0.538, 0.6334], ["O", 0.8701, 0.0197, 0.7369], ["O", 0.8313, 0.7266, 0.7336], ["O", 0.7908, 0.118, 0.6243], ["O", 0.696, 0.1714, 0.8628], ["O", 0.9763, 0.9885, 0.9647], ["O", 0.3476, 0.5241, 0.671], ["O", 0.2064, 0.3087, 0.7639], ["O", 0.3868, 0.1888, 0.9604], ["Al", 0.3154, 0.8554, 0.6429], ["N", 0.6296, 0.6363, 0.6849], ["O", 0.5911, 0.4663, 0.7322], ["O", 0.9925, 0.2141, 0.8665], ["O", 0.6646, 0.8762, 0.9614], ["O", 0.8652, 0.752, 0.8556], ["O", 0.1509, 0.0836, 0.8619], ["O", 0.8522, 0.8384, 0.7908], ["O", 0.3298, 0.6807, 0.9665], ["O", 0.3015, 0.6711, 0.9177], ["O", 0.6551, 0.1091, 0.6739], ["O", 0.4063, 0.2234, 0.8976], ["O", 0.8234, 0.1683, 0.9619], ["O", 0.1578, 0.8322, 0.626], ["Ta", 0.9549, 0.3958, 0.7199], ["Ta", 0.5219, 0.2496, 0.9318], ["N", 0.1783, 0.3832, 0.6299], ["O", 0.6426, 0.8715, 0.7785], ["O", 0.3149, 0.2264, 0.6244], ["O", 0.8499, 0.6771, 0.9615], ["O", 0.3574, 0.4518, 0.9074], ["Ta", 0.4429, 0.0871, 0.7382], ["Al", 0.4232, 0.3823, 0.8831], ["Al", 0.9317, 0.7192, 0.8857], ["O", 0.8343, 0.0072, 0.6738], ["O", 0.9973, 0.3567, 0.7559], ["O", 0.564, 0.8609, 0.6808], ["O", 0.5755, 0.6598, 0.8289], ["N", 0.5967, 0.0292, 0.7372], ["N", 0.6728, 0.8096, 0.6302], ["Ta", 0.178, 0.7368, 0.7125], ["O", 0.0672, 0.1275, 0.8081], ["O", 0.5317, 0.1933, 0.7067], ["O", 0.1554, 0.0305, 0.9191], ["Ta", 0.5309, 0.1873, 0.6654], ["Ta", 0.0229, 0.8867, 0.9415], ["Ta", 0.0099, 0.0378, 0.6614], ["O", 0.4791, 0.5419, 0.9614], ["O", 0.0784, 0.4596, 0.6881], ["O", 0.1977, 0.7352, 0.6693], ["O", 0.7741, 0.9426, 0.8438]]}, "structure_after_r2scan": {"lattice_angstrom": [[9.567, 5.524, 0.0], [-9.567, 5.524, 0.0], [0.0, 0.0, 47.605]], "sites_fractional": [["Ga", 0.0024, 0.5027, 0.5934], ["Ga", 0.1664, 0.8333, 0.588], ["Ga", 0.0028, 0.0041, 0.5862], ["Ga", 0.1681, 0.3355, 0.5915], ["Ga", 0.3353, 0.669, 0.5895], ["Ga", 0.3332, 0.1722, 0.5889], ["Ga", 0.5022, 0.4982, 0.5881], ["Ga", 0.6719, 0.8292, 0.5897], ["Ga", 0.5055, 0.9983, 0.5879], ["Ga", 0.6622, 0.3244, 0.5924], ["Ga", 0.8405, 0.6682, 0.5866], ["Ga", 0.8352, 0.1646, 0.5877], ["N", 0.1667, 0.6657, 0.5757], ["N", 0.3374, 0.0036, 0.5771], ["N", 0.1686, 0.1725, 0.5747], ["N", 0.3369, 0.5025, 0.5765], ["N", 0.5043, 0.8306, 0.5755], ["N", 0.5042, 0.3334, 0.5758], ["N", 0.6703, 0.664, 0.5753], ["N", 0.833, 0.9968, 0.5745], ["N", 0.6678, 0.1659, 0.5755], ["N", 0.8321, 0.4938, 0.5779], ["N", 0.004, 0.8371, 0.5745], ["N", 0.0013, 0.3362, 0.5774], ["Ga", 0.1661, 0.6655, 0.5351], ["Ga", 0.334, 0.0009, 0.5352], ["Ga", 0.1673, 0.1687, 0.5344], ["Ga", 0.3334, 0.5002, 0.5353], ["Ga", 0.5004, 0.8323, 0.5348], ["Ga", 0.5014, 0.3335, 0.535], ["Ga", 0.6668, 0.6666, 0.5345], ["Ga", 0.8326, 0.9993, 0.5342], ["Ga", 0.6668, 0.1672, 0.5348], ["Ga", 0.8332, 0.4974, 0.5359], ["Ga", 0.0008, 0.8341, 0.5339], ["Ga", 0.001, 0.3348, 0.5359], ["N", 0.0, 0.5, 0.5214], ["N", 0.1667, 0.8333, 0.5214], ["N", 0.0, 0.0, 0.5214], ["N", 0.1667, 0.3333, 0.5214], ["N", 0.3333, 0.6667, 0.5214], ["N", 0.3333, 0.1667, 0.5214], ["N", 0.5, 0.5, 0.5214], ["N", 0.6667, 0.8333, 0.5214], ["N", 0.5, 0.0, 0.5214], ["N", 0.6667, 0.3333, 0.5214], ["N", 0.8333, 0.6667, 0.5214], ["N", 0.8333, 0.1667, 0.5214], ["Ga", 0.0, 0.5, 0.4803], ["Ga", 0.1667, 0.8333, 0.4803], ["Ga", 0.0, 0.0, 0.4803], ["Ga", 0.1667, 0.3333, 0.4803], ["Ga", 0.3333, 0.6667, 0.4803], ["Ga", 0.3333, 0.1667, 0.4803], ["Ga", 0.5, 0.5, 0.4803], ["Ga", 0.6667, 0.8333, 0.4803], ["Ga", 0.5, 0.0, 0.4803], ["Ga", 0.6667, 0.3333, 0.4803], ["Ga", 0.8333, 0.6667, 0.4803], ["Ga", 0.8333, 0.1667, 0.4803], ["N", 0.1667, 0.6667, 0.4668], ["N", 0.3333, 1.0, 0.4668], ["N", 0.1667, 0.1667, 0.4668], ["N", 0.3333, 0.5, 0.4668], ["N", 0.5, 0.8333, 0.4668], ["N", 0.5, 0.3333, 0.4668], ["N", 0.6667, 0.6667, 0.4668], ["N", 0.8333, 1.0, 0.4668], ["N", 0.6667, 0.1667, 0.4668], ["N", 0.8333, 0.5, 0.4668], ["N", 0.0, 0.8333, 0.4668], ["N", 1.0, 0.3333, 0.4668], ["Ga", 0.1667, 0.6667, 0.4257], ["Ga", 0.3333, 1.0, 0.4257], ["Ga", 0.1667, 0.1667, 0.4257], ["Ga", 0.3333, 0.5, 0.4257], ["Ga", 0.5, 0.8333, 0.4257], ["Ga", 0.5, 0.3333, 0.4257], ["Ga", 0.6667, 0.6667, 0.4257], ["Ga", 0.8333, 1.0, 0.4257], ["Ga", 0.6667, 0.1667, 0.4257], ["Ga", 0.8333, 0.5, 0.4257], ["Ga", 0.0, 0.8333, 0.4257], ["Ga", 1.0, 0.3333, 0.4257], ["N", 0.0, 0.5, 0.4123], ["N", 0.1667, 0.8333, 0.4123], ["N", 0.0, 0.0, 0.4123], ["N", 0.1667, 0.3333, 0.4123], ["N", 0.3333, 0.6667, 0.4123], ["N", 0.3333, 0.1667, 0.4123], ["N", 0.5, 0.5, 0.4123], ["N", 0.6667, 0.8333, 0.4123], ["N", 0.5, 0.0, 0.4123], ["N", 0.6667, 0.3333, 0.4123], ["N", 0.8333, 0.6667, 0.4123], ["N", 0.8333, 0.1667, 0.4123], ["Ga", 0.0, 0.5, 0.3712], ["Ga", 0.1667, 0.8333, 0.3712], ["Ga", 0.0, 0.0, 0.3712], ["Ga", 0.1667, 0.3333, 0.3712], ["Ga", 0.3333, 0.6667, 0.3712], ["Ga", 0.3333, 0.1667, 0.3712], ["Ga", 0.5, 0.5, 0.3712], ["Ga", 0.6667, 0.8333, 0.3712], ["Ga", 0.5, 0.0, 0.3712], ["Ga", 0.6667, 0.3333, 0.3712], ["Ga", 0.8333, 0.6667, 0.3712], ["Ga", 0.8333, 0.1667, 0.3712], ["N", 0.1667, 0.6667, 0.3577], ["N", 0.3333, 1.0, 0.3577], ["N", 0.1667, 0.1667, 0.3577], ["N", 0.3333, 0.5, 0.3577], ["N", 0.5, 0.8333, 0.3577], ["N", 0.5, 0.3333, 0.3577], ["N", 0.6667, 0.6667, 0.3577], ["N", 0.8333, 1.0, 0.3577], ["N", 0.6667, 0.1667, 0.3577], ["N", 0.8333, 0.5, 0.3577], ["N", 0.0, 0.8333, 0.3577], ["N", 1.0, 0.3333, 0.3577], ["H", 0.3333, 1.0, 0.3363], ["H", 0.1667, 0.1667, 0.3363], ["H", 0.3333, 0.5, 0.3363], ["H", 0.5, 0.8333, 0.3363], ["H", 0.6667, 0.6667, 0.3363], ["H", 0.6667, 0.1667, 0.3363], ["H", 0.8333, 0.5, 0.3363], ["H", 0.0, 0.8333, 0.3363], ["H", 1.0, 0.3333, 0.3363], ["Ga", 0.9935, 0.4976, 0.9988], ["Ga", 0.1613, 0.8309, 0.9984], ["Ga", 0.997, 0.9997, 0.0017], ["Ga", 0.1678, 0.3402, 0.9979], ["Ga", 0.331, 0.6684, 0.0045], ["Ga", 0.3365, 0.1681, 0.9988], ["Ga", 0.498, 0.5075, 0.9995], ["Ga", 0.6645, 0.837, 0.9988], ["Ga", 0.4964, 0.9962, 0.0006], ["Ga", 0.6638, 0.3303, 0.0014], ["Ga", 0.828, 0.6638, 0.0008], ["Ga", 0.8355, 0.1682, 0.0011], ["N", 0.1585, 0.6648, 0.0136], ["N", 0.3296, 0.9982, 0.013], ["N", 0.1686, 0.171, 0.0113], ["N", 0.3308, 0.4999, 0.0146], ["N", 0.5006, 0.8349, 0.0149], ["N", 0.4991, 0.3387, 0.0127], ["N", 0.6656, 0.6716, 0.013], ["N", 0.8318, 0.0003, 0.0142], ["N", 0.6641, 0.1632, 0.0136], ["N", 0.8292, 0.4979, 0.0143], ["N", 0.997, 0.8308, 0.0135], ["N", 0.0014, 0.3359, 0.0129], ["Ga", 0.1642, 0.6664, 0.0545], ["Ga", 0.3325, 0.9993, 0.0541], ["Ga", 0.1676, 0.1683, 0.0536], ["Ga", 0.3329, 0.499, 0.0549], ["Ga", 0.5013, 0.8343, 0.0551], ["Ga", 0.4998, 0.3345, 0.0541], ["Ga", 0.6665, 0.6677, 0.0542], ["Ga", 0.8324, 0.9995, 0.0547], ["Ga", 0.6662, 0.1659, 0.0546], ["Ga", 0.8332, 0.4999, 0.0547], ["Ga", 0.0, 0.8325, 0.0544], ["Ga", 0.001, 0.3344, 0.0541], ["N", 0.0, 0.5, 0.068], ["N", 0.1667, 0.8333, 0.068], ["N", 0.0, 0.0, 0.068], ["N", 0.1667, 0.3333, 0.068], ["N", 0.3333, 0.6667, 0.068], ["N", 0.3333, 0.1667, 0.068], ["N", 0.5, 0.5, 0.068], ["N", 0.6667, 0.8333, 0.068], ["N", 0.5, 0.0, 0.068], ["N", 0.6667, 0.3333, 0.068], ["N", 0.8333, 0.6667, 0.068], ["N", 0.8333, 0.1667, 0.068], ["Ga", 0.0, 0.5, 0.1091], ["Ga", 0.1667, 0.8333, 0.1091], ["Ga", 0.0, 0.0, 0.1091], ["Ga", 0.1667, 0.3333, 0.1091], ["Ga", 0.3333, 0.6667, 0.1091], ["Ga", 0.3333, 0.1667, 0.1091], ["Ga", 0.5, 0.5, 0.1091], ["Ga", 0.6667, 0.8333, 0.1091], ["Ga", 0.5, 0.0, 0.1091], ["Ga", 0.6667, 0.3333, 0.1091], ["Ga", 0.8333, 0.6667, 0.1091], ["Ga", 0.8333, 0.1667, 0.1091], ["N", 0.1667, 0.6667, 0.1226], ["N", 0.3333, 1.0, 0.1226], ["N", 0.1667, 0.1667, 0.1226], ["N", 0.3333, 0.5, 0.1226], ["N", 0.5, 0.8333, 0.1226], ["N", 0.5, 0.3333, 0.1226], ["N", 0.6667, 0.6667, 0.1226], ["N", 0.8333, 1.0, 0.1226], ["N", 0.6667, 0.1667, 0.1226], ["N", 0.8333, 0.5, 0.1226], ["N", 0.0, 0.8333, 0.1226], ["N", 1.0, 0.3333, 0.1226], ["Ga", 0.1667, 0.6667, 0.1637], ["Ga", 0.3333, 1.0, 0.1637], ["Ga", 0.1667, 0.1667, 0.1637], ["Ga", 0.3333, 0.5, 0.1637], ["Ga", 0.5, 0.8333, 0.1637], ["Ga", 0.5, 0.3333, 0.1637], ["Ga", 0.6667, 0.6667, 0.1637], ["Ga", 0.8333, 1.0, 0.1637], ["Ga", 0.6667, 0.1667, 0.1637], ["Ga", 0.8333, 0.5, 0.1637], ["Ga", 0.0, 0.8333, 0.1637], ["Ga", 1.0, 0.3333, 0.1637], ["N", 0.0, 0.5, 0.1771], ["N", 0.1667, 0.8333, 0.1771], ["N", 0.0, 0.0, 0.1771], ["N", 0.1667, 0.3333, 0.1771], ["N", 0.3333, 0.6667, 0.1771], ["N", 0.3333, 0.1667, 0.1771], ["N", 0.5, 0.5, 0.1771], ["N", 0.6667, 0.8333, 0.1771], ["N", 0.5, 0.0, 0.1771], ["N", 0.6667, 0.3333, 0.1771], ["N", 0.8333, 0.6667, 0.1771], ["N", 0.8333, 0.1667, 0.1771], ["Ga", 0.0, 0.5, 0.2182], ["Ga", 0.1667, 0.8333, 0.2182], ["Ga", 0.0, 0.0, 0.2182], ["Ga", 0.1667, 0.3333, 0.2182], ["Ga", 0.3333, 0.6667, 0.2182], ["Ga", 0.3333, 0.1667, 0.2182], ["Ga", 0.5, 0.5, 0.2182], ["Ga", 0.6667, 0.8333, 0.2182], ["Ga", 0.5, 0.0, 0.2182], ["Ga", 0.6667, 0.3333, 0.2182], ["Ga", 0.8333, 0.6667, 0.2182], ["Ga", 0.8333, 0.1667, 0.2182], ["N", 0.1667, 0.6667, 0.2317], ["N", 0.3333, 1.0, 0.2317], ["N", 0.1667, 0.1667, 0.2317], ["N", 0.3333, 0.5, 0.2317], ["N", 0.5, 0.8333, 0.2317], ["N", 0.5, 0.3333, 0.2317], ["N", 0.6667, 0.6667, 0.2317], ["N", 0.8333, 1.0, 0.2317], ["N", 0.6667, 0.1667, 0.2317], ["N", 0.8333, 0.5, 0.2317], ["N", 0.0, 0.8333, 0.2317], ["N", 1.0, 0.3333, 0.2317], ["H", 0.3333, 1.0, 0.2531], ["H", 0.1667, 0.1667, 0.2531], ["H", 0.3333, 0.5, 0.2531], ["H", 0.5, 0.8333, 0.2531], ["H", 0.6667, 0.6667, 0.2531], ["H", 0.6667, 0.1667, 0.2531], ["H", 0.8333, 0.5, 0.2531], ["H", 0.0, 0.8333, 0.2531], ["H", 1.0, 0.3333, 0.2531], ["O", 0.5047, 0.9526, 0.6268], ["O", 0.5611, 0.2693, 0.8295], ["Ta", 0.1663, 0.2299, 0.8391], ["O", 0.6019, 0.4758, 0.8679], ["O", 0.3758, 0.2061, 0.7445], ["Ta", 0.3199, 0.8252, 0.9408], ["O", 0.1925, 0.3917, 0.9597], ["Ta", 0.4185, 0.3875, 0.7536], ["O", 0.3788, 0.0217, 0.6614], ["O", 0.6656, 0.3113, 0.9628], ["O", 0.0992, 0.6008, 0.7372], ["O", 0.522, 0.5039, 0.6281], ["O", 0.1243, 0.3649, 0.816], ["O", 0.6207, 0.2679, 0.6298], ["Ta", 0.3367, 0.3435, 0.654], ["O", 0.887, 0.5471, 0.9062], ["O", 0.0153, 0.0438, 0.6238], ["O", 0.35, 0.7197, 0.7096], ["O", 0.7992, 0.5603, 0.6671], ["O", 0.5368, 0.1317, 0.775], ["Ta", 0.7924, 0.8486, 0.7542], ["O", 0.3733, 0.9901, 0.9171], ["Ta", 0.3385, 0.5356, 0.9399], ["O", 0.3924, 0.0022, 0.8605], ["N", 0.155, 0.8245, 0.9571], ["O", 0.1827, 0.1991, 0.6753], ["Ta", 0.8382, 0.0678, 0.8699], ["N", 0.6487, 0.8066, 0.7264], ["Ta", 0.0582, 0.2642, 0.7836], ["Ta", 0.7958, 0.7507, 0.8274], ["O", 0.9486, 0.4827, 0.961], ["Ta", 0.804, 0.4881, 0.9415], ["O", 0.4874, 0.9786, 0.9609], ["O", 0.4123, 0.529, 0.7307], ["O", 0.8634, 0.6918, 0.6254], ["Ta", 0.4914, 0.6703, 0.7035], ["O", 0.2885, 0.9201, 0.7309], ["O", 0.0043, 0.6804, 0.6958], ["O", 0.8453, 0.1587, 0.789], ["O", 0.3531, 0.3556, 0.8444], ["O", 0.6026, 0.396, 0.9225], ["Ta", 0.5658, 0.4598, 0.8292], ["Ta", 0.6597, 0.0426, 0.7787], ["O", 0.0154, 0.8741, 0.667], ["O", 0.8991, 0.7942, 0.9135], ["O", 0.6462, 0.1472, 0.9216], ["Ta", 0.6851, 0.6443, 0.6467], ["O", 0.8233, 0.4374, 0.718], ["Ta", 0.7164, 0.0351, 0.9393], ["Ta", 0.7621, 0.5726, 0.7099], ["O", 0.7514, 0.557, 0.8172], ["N", 0.8023, 0.0123, 0.9068], ["Ta", 0.0038, 0.6854, 0.6543], ["O", 0.4802, 0.327, 0.6718], ["Ta", 0.2559, 0.0149, 0.8852], ["O", 0.8686, 0.2098, 0.7109], ["O", 0.559, 0.9945, 0.8144], ["O", 0.1306, 0.8232, 0.8929], ["O", 0.3207, 0.6912, 0.6285], ["Ta", 0.6726, 0.972, 0.6462], ["Ta", 0.184, 0.5244, 0.6515], ["Ta", 0.5572, 0.1112, 0.8417], ["O", 0.4832, 0.4287, 0.7897], ["Ta", 0.7224, 0.0076, 0.7098], ["N", 0.0232, 0.5379, 0.6337], ["O", 0.8862, 0.0246, 0.739], ["O", 0.8469, 0.7294, 0.7336], ["O", 0.8003, 0.1208, 0.6248], ["O", 0.7189, 0.1428, 0.8616], ["O", 0.9792, 0.9731, 0.9637], ["O", 0.3594, 0.524, 0.6714], ["O", 0.2229, 0.3153, 0.7625], ["O", 0.3773, 0.1708, 0.9612], ["Al", 0.3242, 0.8565, 0.6433], ["N", 0.6446, 0.6402, 0.6852], ["O", 0.6064, 0.4681, 0.7326], ["O", 0.0282, 0.2099, 0.866], ["O", 0.6613, 0.8733, 0.9612], ["O", 0.9114, 0.7408, 0.8549], ["O", 0.1813, 0.0773, 0.8569], ["O", 0.8592, 0.8189, 0.7908], ["O", 0.3305, 0.689, 0.9666], ["O", 0.3195, 0.6873, 0.9171], ["O", 0.6658, 0.1083, 0.6745], ["O", 0.4134, 0.21, 0.8973], ["O", 0.8477, 0.167, 0.9625], ["O", 0.1656, 0.8323, 0.6266], ["Ta", 0.969, 0.3983, 0.7201], ["Ta", 0.5064, 0.1915, 0.9334], ["N", 0.1874, 0.3823, 0.6302], ["O", 0.6579, 0.8738, 0.7785], ["O", 0.3241, 0.2241, 0.625], ["O", 0.8096, 0.6333, 0.962], ["O", 0.3795, 0.4573, 0.9092], ["Ta", 0.4606, 0.092, 0.7384], ["Al", 0.4845, 0.396, 0.8946], ["Al", 0.946, 0.7078, 0.8884], ["O", 0.8464, 0.011, 0.6738], ["O", 0.0096, 0.36, 0.7564], ["O", 0.577, 0.8617, 0.681], ["O", 0.5997, 0.6535, 0.8302], ["N", 0.6091, 0.0281, 0.7372], ["N", 0.6807, 0.8093, 0.6303], ["Ta", 0.1933, 0.7417, 0.7129], ["O", 0.0896, 0.1275, 0.8054], ["O", 0.5468, 0.1975, 0.7067], ["O", 0.1611, 0.0575, 0.9157], ["Ta", 0.5425, 0.1871, 0.6656], ["Ta", 0.0457, 0.9023, 0.937], ["Ta", 0.0204, 0.0384, 0.6615], ["O", 0.4821, 0.5517, 0.9625], ["O", 0.0906, 0.4595, 0.688], ["O", 0.2083, 0.7362, 0.6697], ["O", 0.8075, 0.9211, 0.8465]]}, "definitions": "The barrier for holes is the channel's valence edge less the insulator's, and that for electrons is the insulator's conduction edge less the channel's. By our own rule, the glass's valence edge passes over one filled level for every 20 anions, which in oxides usually puts it 0.2 to 0.7 eV under the highest, and with nitrogen can put it further. Its conduction edge passes over up to as many empty levels that are spread over fewer than ten atoms.", "run_times": ["r²SCAN and HSE06 on the channel's crystal (4 atoms): 11 s on 16 vCPUs (Intel Xeon).", "melt, quench and vibrations of the glass with PET-MAD, 6 runs (102 atoms): 1,990 to 2,367 s each on 4 vCPUs (AMD EPYC).", "r²SCAN relaxation of the glass in the DFT code, 6 runs (102 atoms): 331 to 698 s each on 16 vCPUs (Intel Xeon).", "levels of the glass in the DFT code, once with HSE06 and twice with dielectric-dependent PBE0, 6 runs (102 atoms): 320 to 874 s each on 16 vCPUs (Intel Xeon).", "melt and quench of the insulator on the channel with PET-MAD, 10 runs (282 atoms): 1,051 to 4,393 s each on 16 vCPUs (AMD EPYC, Intel Xeon).", "r²SCAN relaxation of the stack in the DFT code, 10 runs (372 atoms): 509 to 1,894 s each on 16 vCPUs (Intel Xeon)."]}